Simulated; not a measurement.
{"formula": "Sr2EuFeO5", "space_group": "Fmmm", "property": "refractive index and optical absorption", "method": {"name": "r²SCAN+U by independent particles, moved to HSE06's gap, without excitons, local fields, phonons or spin–orbit coupling", "program": "dft", "known_error": "We have no test on magnets, and in our tests on 54 other crystals with direct gaps over 1.2 eV, it missed the refractive index measured below the gap by 3% on average."}, "notes": ["Spin–orbit coupling, which is left out, splits a partly filled f shell, and may change the gap and this spectrum markedly.", "HSE06 can hold up moments and open a false gap in a compound that is really a metal, as many with one d electron or a mixed valence are.", "The onsets share the error of HSE06's gap. In our tests on 44 magnetic insulators of 3d metals, HSE06 missed the measured gap, mostly an edge of absorption, by 0.7 eV on average, and was usually too wide.", "The remaining notes are on the crystal's structure and ground state.", "r²SCAN puts Eu's filled 4f levels too high, which narrows the gap of a compound of divalent Eu or closes it, and its volume can be 5% too small. It also binds trivalent Eu too weakly, by about 0.6 eV for each Eu atom beyond its usual error, in our test against measurement.", "Beside the open 4f shell of trivalent Ce, Eu or Yb, the gap in r²SCAN+U usually opens at the 4f levels, and was 4 to 8 times too narrow in our tests on five oxides.", "r²SCAN+U can choose the wrong magnetic order, or give one to a crystal that really has none."], "caution": "Some of these results are doubtful; see the notes after them.", "structure": {"cell": {"a": 9.487, "b": 9.523, "c": 11.325}, "sites": [["Sr", "8f", 0.25, 0.25, 0.25], ["Sr", "8g", 0.1709, 0, 0], ["Eu", "8h", 0, 0.3214, 0], ["Fe", "8i", 0, 0, 0.2481], ["O", "8e", 0.25, 0.25, 0], ["O", "16m", 0, 0.1529, 0.1438], ["O", "16n", 0.1432, 0, 0.3584]], "relaxed_in": "r²SCAN+U (U = 2.5 eV on Fe)", "starting_structure": "a calculated one from the Alexandria database"}, "values": {"refractive_index_at_long_wavelengths": 2.11, "electronic_permittivity": 4.44, "refractive_index_at_589_nm": 2.47, "refractive_index_at_589_nm_by_polarisation": {"along a": 2.71, "along b": 2.42, "along c": 2.26}, "birefringence_at_long_wavelengths": 0.129, "birefringence_at_589_nm": 0.478, "abbe_number": null, "onset_of_direct_absorption_at_1_per_μm_eV": 2.2, "onset_above_band_gap_eV": 0.0, "onset_of_direct_absorption_at_10_per_μm_eV": 2.37, "direct_absorption_at_589_nm_per_μm": 0, "efficiency_of_an_ideal_solar_cell_0.5_μm_thick_by_direct_absorption_percent": 18.6}, "ground_state": {"method": "r²SCAN+U", "program": "dft", "energy_above_hull_meV_per_atom": 67, "magnetic_order": "antiferromagnetic"}, "notes_on_the_results": {"notes": ["Every transition is moved up by 2.01 eV, which makes the least direct gap 2.20 eV, as in HSE06. That is also its band gap.", "The transition across r²SCAN+U's least direct gap is forbidden or nearly so: its Kane energy 2|p|²/m is under 0.01 eV. No transition at that point up to 3.0 eV higher has a mean Kane energy of 1 eV.", "Some polarisation reaches 1 per μm at 2.20 eV, and at 2.36 eV all of them do, a spread of 0.16 eV. By axis, it is first reached at 2.20 eV along a, 2.26 eV along b and 2.32 eV along c.", "Up to 9 eV, the mean ε₂, smoothed by 0.1 eV, has peaks of 4.1 at 2.6 eV, 0.53 at 4.3 eV, 2.3 at 6.8 eV and 3.7 at 8.4 eV.", "The mean index rises by 0.0503 from 656 to 486 nm, for an Abbe number of 29.4, which doesn't count, since the crystal absorbs at or near those wavelengths.", "Sunlight (AM1.5G) offers 10.7 mA/cm² above the band gap of 2.20 eV, of which a film 500 nm thick on a mirror, with no reflection at its front, absorbs 10.6. With only the radiative loss of a perfect absorber with that gap, a film's efficiency would be 18.6%. That is as uncertain as the absorption near the edge.", "The shift exceeds the gap that it corrects, so the strength of the absorption near the edge is uncertain. Where that absorption is strong, the index is uncertain too, even at long wavelengths. In a magnet one shift for all transitions is crude, and those within an ion's own shell, which colour many such crystals, are missing. Its magnetic order, with its orbitals, has less symmetry than the given structure, and so adds to any difference between polarisations. Domains, or warmth, would average that part out. r²SCAN+U misplaces the f levels of Eu, so the transitions from or to them are unreliable.", "The order of its spins splits polarisations that the given structure makes alike, so the spread of the onsets is unsure, and the birefringence may owe something to that order.", "The remaining notes are on the crystal's structure and ground state.", "Its Eu has a moment of about 6 μB, which marks it as trivalent, or nearly so. The real trivalent ion has no moment in its ground state, since its orbital moment, which is left out here, cancels its spin. r²SCAN+U also puts its one empty majority-spin 4f level at or just above the Fermi level, which closes any real gap or makes it far too narrow.", "In its magnetic order, a distortion strains the crystal by up to 0.2% and shifts atoms by up to 0.07 Å, which is averaged out in the structure that is given."]}, "run_times": {"this_property": ["HSE06 single point with band energies (36 atoms, 18 k-points, bands at 7 k-points, spin-polarised): 2.4 min on 32 vCPUs (Intel Xeon).", "r²SCAN+U single point with independent-particle optics (36 atoms, 256 k-points, 383 bands, k·p interpolation between the k-points, spin-polarised): 24 min on 16 vCPUs (Intel Xeon).", "r²SCAN+U single point with independent-particle optics (36 atoms, 256 k-points, 1 k-point for the optics, 150 empty bands, spin-polarised): 10 min on 32 vCPUs (Intel Xeon).", "Together these used 13 vCPU-hours."]}}